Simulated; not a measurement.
{"material": "amorphous Hf₇₇Ta₁₇Al₆ oxide", "nominal_atomic_percent": {"Al": 1.96, "Hf": 25.2, "O": 67.27, "Ta": 5.56}, "how_its_cells_were_made": "The learned potential PET-MAD-S 1.6 cooled 6 melts of about 102 atoms (starting temperature 4200 to 4500 K) at 93 to 99 K/ps, with its pressure corrected to DFT's, to 45% of their starting temperature, and then to 300 K in a few ps. VASP, in r²SCAN+rVV10 without spin, then relaxed each glass's atoms and volume at 0 K. Springs kept the hot anions from pairing. So fast a quench leaves more disorder than a real glass has, and the composition may really crystallise or unmix.", "cell": "Number 1 of 6. One cell's values scatter about the glass's.", "atoms_in_the_cell": {"Al": 2, "Hf": 25, "O": 68, "Ta": 6}, "structure": {"method": "A learned potential's quench, last relaxed in r²SCAN+rVV10 by our DFT code.", "cubic_cell_side_angstrom": 10.779, "positions_angstrom": {"Al": [[0.49, 5.62, 6.14], [8.06, 1.55, 5.08]], "Hf": [[5.1, 3.63, 3.6], [0.22, 3.49, 3.05], [3.01, 8.75, 1.05], [3.28, 0.66, 3.68], [10.41, 3.05, 10.33], [10.35, 0.7, 7.72], [4.26, 5.93, 9.4], [6.76, 7.18, 6.67], [6.82, 3.42, 10.62], [9.58, 7.78, 8.42], [5.73, 2.53, 6.91], [8.03, 8.93, 3.46], [10.45, 8.3, 0.96], [8.64, 4.09, 7.92], [6.82, 10.29, 7.53], [8.71, 5.71, 1.96], [10.38, 0.33, 3.97], [0.95, 0.51, 0.93], [1.91, 8.39, 8.59], [2.55, 6.24, 3.22], [3.99, 5.33, 6.38], [0.93, 8.45, 5.24], [1.23, 5.88, 0.06], [3.58, 3.24, 0.76], [8.25, 10.6, 10.49]], "O": [[5.45, 7.02, 10.57], [9.74, 5.09, 3.62], [9.62, 0.78, 5.89], [2.39, 8.98, 6.63], [6.8, 0.88, 6.13], [3.47, 2.52, 2.75], [5.06, 4.17, 10.21], [7.84, 3.1, 6.18], [6.8, 3.15, 8.48], [6.91, 7.32, 2.49], [5.56, 4.1, 5.56], [1.2, 2.91, 4.8], [3.76, 1.98, 5.31], [2.87, 4.83, 10.48], [0.23, 7.24, 6.9], [8.17, 0.27, 3.72], [1.27, 9.46, 0.04], [4.14, 1.58, 10.55], [7.1, 4.67, 3.33], [2.85, 7.37, 10.23], [5.07, 0.34, 2.64], [0.59, 1.55, 2.65], [7.99, 8.61, 7.51], [7.78, 5.99, 5.53], [4.48, 4.92, 2.07], [3.13, 6.74, 7.79], [1.43, 10.5, 4.56], [1.58, 2.39, 0.35], [7.02, 8.6, 5.07], [5.33, 8.84, 7.25], [3.48, 4.93, 4.42], [7.44, 10.07, 1.63], [6.62, 2.17, 3.95], [8.47, 6.14, 8.15], [8.62, 3.97, 9.95], [4.94, 6.97, 5.48], [4.37, 10.21, 4.87], [1.55, 4.81, 2.1], [5.55, 5.85, 7.78], [2.76, 8.06, 4.33], [9.08, 8.75, 10.27], [5.78, 2.77, 1.64], [0.14, 9.53, 8.03], [3.05, 9.99, 8.98], [9.98, 2.62, 8.31], [0.47, 4.61, 9.57], [10.3, 10.12, 1.98], [1.42, 7.43, 1.74], [9.3, 7.63, 2.52], [10.18, 0.88, 10.38], [1.91, 4.69, 6.62], [2.52, 10.48, 2.04], [4.03, 7.39, 2.19], [0.99, 6.42, 4.61], [9.94, 9.14, 4.52], [9.86, 4.61, 6.26], [6.47, 10.19, 9.59], [10.03, 6.24, 0.65], [9.79, 3.69, 1.43], [5.15, 0.84, 7.98], [7.55, 1.57, 0.51], [1.48, 1.48, 7.35], [3.9, 3.48, 7.41], [7.08, 5.2, 0.84], [4.6, 9.63, 0.39], [8.48, 0.29, 8.46], [0.43, 7.36, 9.62], [9.29, 2.59, 4.08]], "Ta": [[4.07, 8.68, 5.77], [5.64, 6.42, 1.52], [8.33, 4.39, 4.76], [4.56, 0.02, 9.68], [2.29, 2.75, 6.31], [6.7, 1.05, 2.33]]}}, "density": {"method": "The volume that VASP's r²SCAN+rVV10 gave after the learned potential's quench.", "known_error": "It was 4% from the measured density (root mean square) in 45 oxide glasses and dense films.", "g_per_cm3": 8.87}, "thermal_conductivity": {"method": "Calculated by the harmonic theory of Allen and Feldman, in r²SCAN+rVV10 without spin, by our plane-wave PAW DFT code. That relaxed the cell's atoms again at its volume, to 0.003 eV/Å, and found its force constants by perturbation theory, at 500 eV and Γ. They were interpolated to 4×4×4 wavevectors, with the long-ranged forces of the Born charges. A mode's diffusivity sums its couplings to the others by the heat flux, and we gave that sum's delta function a Gaussian's standard deviation of 1.1 meV, which is four spacings of the lower half of the modes. The modes have Bose–Einstein statistics, and the structure is frozen at every temperature. Anharmonicity, the long free paths of sound waves, any electrons' heat and a film's interfaces are left out.", "known_error": "It usually reads low, and it failed its check on films. For about 55 bulk oxide glasses at room temperature, it gave a median 0.8 of the measured value, and 0.65 to 1.1 for eight in ten. About a quarter of those were measured as diffusivities, which we multiplied by our own heat capacities. For 19 oxide and nitride films the median was 0.8 too, but that range was 0.5 to 1.6, and it predicted the changes between one laboratory's films no better than assuming none. In–Zn and In–Ga–Zn oxides read 0.45 to 0.75, and no oxide of Hf or Zr could be checked. Other temperatures are nearly unchecked, and the cold values can be much lower still, as Si₃N₄'s was at 100 K.", "at_300_k_w_per_m_k": 0.823, "along_x_y_and_z_at_300_k_w_per_m_k": [0.797, 0.897, 0.775], "by_temperature_w_per_m_k": {"100 K": 0.407, "150 K": 0.557, "200 K": 0.673, "250 K": 0.76, "300 K": 0.823, "400 K": 0.903, "500 K": 0.948, "600 K": 0.976}}, "dielectric_response": {"method": "Perturbation theory in r²SCAN+rVV10 by our DFT code, on a shifted 2×2×2 mesh, with the ions' part from the harmonic modes at Γ. One soft mode can dominate that part in a cell.", "known_error": "These weren't themselves checked against measurements. In 356 oxide cells both constants were a median 2% above those of a method in VASP, whose static constant erred by about 25% against measured oxides. That one was 1.6 to 1.8 times too high for five of nine films with much La or Zr, and only 0.4 to 0.6 of the four highest measured constants, those of Nb₂O₅, SrTa₂O₆, LaLuO₃ and a bismuth borate.", "electronic_dielectric_constant": 4.3, "static_dielectric_constant": 23.7, "mean_born_charges_e": {"Al": 3.09, "Hf": 5.11, "O": -2.46, "Ta": 5.52}}, "run_times": ["r²SCAN+rVV10 relaxation, perturbation theory with a field and Allen–Feldman sums in our DFT code (101 atoms): 989 s on 16 vCPUs (AMD EPYC)."]}